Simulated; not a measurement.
{"formula": "In3Ga3Bi", "space_group": "R-3", "property": "plasma frequency and Fermi velocity", "method": {"name": "r²SCAN", "program": "The DFT code and BoltzTraP2 26.3.1", "known_error": "In our tests on 28 metals, its plasma frequencies missed the measured ones by 13% in the median and were mostly too high, most of all in the magnets Fe and FeSn, at 1.7 and 2.6 times the measured."}, "notes": ["BoltzTraP2 interpolated the bands from 6842 irreducible k-points. The sums over the Fermi surface are at 300 K, without spin–orbit coupling. The plasma frequency is Drude's, unscreened. All electrons are taken to have one mean free path λ, which isn't calculated. Correlations that make electrons heavier are left out."], "structure": {"cell": {"a": 8.384, "c": 16.732}, "sites": [["In", "18f", 0.0321, 0.2429, 0.2388], ["Ga", "18f", 0.0402, 0.2147, 0.0676], ["Bi", "6c", 0, 0, 0.4016]], "relaxed_in": "r²SCAN", "starting_structure": "a calculated one from the Alexandria database"}, "values": {"plasma_frequency_eV": 6.12, "rms_fermi_velocity_1e5_m_per_s": 9.51, "resistivity_times_mean_free_path_1e-16_ohm_m2": 13.4, "lowest_plasma_frequency_eV": 5.94, "highest_plasma_frequency_eV": 6.46, "resistivity_times_mean_free_path_along_best_axis_1e-16_ohm_m2": 12.6, "resistivity_times_mean_free_path_along_worst_axis_1e-16_ohm_m2": 13.8}, "ground_state": {"method": "r²SCAN", "program": "dft", "energy_above_hull_meV_per_atom": 118, "magnetic_order": "none"}, "notes_on_the_results": {"notes": ["The plasma frequency is 5.94 eV in the ab plane and 6.46 along c, with a root mean square of 6.12. On their own k-mesh, these sums have 0.38 states per eV and atom at the Fermi level.", "The resistivity times λ is 13.8 × 10⁻¹⁶ Ω m² in the ab plane and 12.6 along c, with a harmonic mean of 13.4."]}, "run_times": {"this_property": ["r²SCAN single point with band energies, 15 runs (14 atoms, 162 k-points): from 25 s (bands at 56 k-points) to 3.9 min (bands at 1,711 k-points) on 16 vCPUs, summing to 20 min.", "BoltzTraP2, band interpolation and Boltzmann transport, 5 runs (14 atoms): from 7 s (7 bands, 56 irreducible k-points) to 41 s (8 bands, 2,613 irreducible k-points) on 4 vCPUs (Intel Xeon), summing to 80 s.", "BoltzTraP2, band interpolation and Boltzmann transport (14 atoms, 8 bands, 6,842 irreducible k-points): 2.3 min on 32 vCPUs (Intel Xeon).", "Together these used 6.7 vCPU-hours."]}}